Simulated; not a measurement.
{"series": "Knocking atoms off bare W(110), then modified (added H: 4 in the cell, or 4.7 per nm²), along the normal", "what_changes": "the kicked atoms", "about": "These values are gathered from the members' own records, and the series may have further members that aren't given here. A pair of members is compared in the methods that have both. The methods disagree on it if two put it in opposite orders, each by more than any stated margin, and it's otherwise too close to tell if one is within that margin. Signs are counted likewise. A percentage is null where the mean size is within the margin. Agreement between methods doesn't show that they're right.", "quantities": [{"quantity": "the least kick that takes it off, in eV", "methods_and_checks": ["Molecular dynamics in r²SCAN in VASP, on few k-points, with each threshold found to within 3%. Where surfaces are compared, each has one site, chosen for its few bonds to the host, and beside a foreign atom if any is. It needn't be the easiest site. A group's atoms all get the same velocity, and the threshold for a recoil of just one of them could be quite different. A sample was searched again in other functionals. Three thresholds in r²SCAN were checked against electron-beam damage. A threshold's largest part is the energy to free an atom, which was checked by 24 elements' cohesive energies, without zero-point or spin–orbit terms. In r²SCAN those are a mean of 0.36 eV (6%) off, and the differences between elements 0.51 eV (25%), of which 94% have the right sign. The three thresholds meet the marks that were set beforehand, but those differences miss theirs, of 20%, so a comparison between elemental solids is rough."], "members": [{"member": "H from atom 63, with 3 bonds to W", "r²SCAN": 3.24}, {"member": "W from atom 48, with 12 bonds to H and W", "note": "It probably has to squeeze past another atom. Its own record lists doubts.", "r²SCAN": 11.2}, {"member": "WH from atom 48, with 13 bonds to H and W", "note": "W leaves. It probably has to squeeze past another atom.", "r²SCAN": 11.1}]}, {"quantity": "the frozen removal energy, in eV", "methods_and_checks": ["In VASP, on few k-points. The energy to take the kicked atoms far away with every atom frozen, theirs and the slab's, as single points on the r²SCAN structure. The slab and the free atoms are each neutral, and each the lowest that a few starting spins led to. The other methods start from r²SCAN's electronic states, and only rVV10 has long-range dispersion. Nothing relaxes, so it's more than a desorption energy. It can't be measured."], "members": [{"member": "H from atom 63, with 3 bonds to W", "r²SCAN": 3.17, "r²SCAN+rVV10": 3.21, "PBEsol": 3.24, "RPBE": 2.89}, {"member": "W from atom 48, with 12 bonds to H and W", "note": "Its own record lists doubts.", "r²SCAN": 10.29, "r²SCAN+rVV10": 10.69, "PBEsol": 11.58, "RPBE": 9.59}, {"member": "WH from atom 48, with 13 bonds to H and W", "r²SCAN": 10.76, "r²SCAN+rVV10": 11.19, "PBEsol": 11.93, "RPBE": 9.75}], "agreement": {"margin": 0.1, "all methods": {"on_each_member's_sign": {"agree": 3, "disagree": 0}, "on_each_pair's_order": {"agree": 3, "disagree": 0}}, "r²SCAN+rVV10 against r²SCAN": {"on_each_member's_sign": {"agree": 3, "disagree": 0}, "on_each_pair's_order": {"agree": 3, "disagree": 0}, "mean_difference": 0.29, "mean_absolute_difference_as_percent_of_the_mean_size": 3.6, "mean_absolute_difference_in_changes_between_members_as_percent_of_their_mean_size": 5.1}, "PBEsol against r²SCAN": {"on_each_member's_sign": {"agree": 3, "disagree": 0}, "on_each_pair's_order": {"agree": 3, "disagree": 0}, "mean_difference": 0.843, "mean_absolute_difference_as_percent_of_the_mean_size": 10.4, "mean_absolute_difference_in_changes_between_members_as_percent_of_their_mean_size": 16.1}, "RPBE against r²SCAN": {"on_each_member's_sign": {"agree": 3, "disagree": 0}, "on_each_pair's_order": {"agree": 3, "disagree": 0}, "mean_difference": -0.663, "mean_absolute_difference_as_percent_of_the_mean_size": 8.2, "mean_absolute_difference_in_changes_between_members_as_percent_of_their_mean_size": 9.6}}}]}